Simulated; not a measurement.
{"formula": "BaSeO3", "space_group": "P2_1/m", "property": "surface energy and band edges", "of": {"face": "(0 0 1)", "termination": "O, with Se at 0.28 Å beneath it as cut"}, "method": {"name": "r²SCAN on a slab, with HSE06 for the band edges that are marked so", "program": "dft", "known_error": "In our tests on ten faces, ionisation energies were on average 0.4 eV off in HSE06 and 0.8 in r²SCAN, and up to 1.1 and 1.7 too low (MgO), and seven faces' affinities 0.3 and 0.4 eV off on average, and up to 0.9 and 1.2; the surface energy is untested."}, "notes": ["The cut breaks 7.5 Ba–O (2.82 Å) bonds per nm², for the two new faces together.", "The slab is bare and stoichiometric. A learned potential (PET-OMat) chose its cut and starting positions, from which r²SCAN relaxed it, with its middle held. A reconstruction may have been missed.", "The remaining notes are on the crystal's structure and ground state.", "The gap in r²SCAN is typically 20 to 30% too narrow, by our tests."], "structure": {"cell": {"a": 4.71, "b": 5.658, "c": 6.866, "beta": 107.11}, "sites": [["Ba", "2e", 0.1566, 0.25, 0.292], ["Se", "2e", 0.4322, 0.25, 0.838], ["O", "2e", 0.8069, 0.25, 0.8808], ["O", "4f", 0.3236, 0.017, 0.6768]], "relaxed_in": "r²SCAN", "starting_structure": "a calculated one from the Materials Project", "slab": {"atoms": 30, "thickness_A": 19.7, "surface_cell": {"a": 4.71, "b": 5.66, "gamma": 90.0}}}, "values": {"surface_energy_J_per_m2": 0.29, "ionisation_energy_eV": 5.67, "electron_affinity_eV": 1.31, "ionisation_energy_hse06_eV": 6.25, "electron_affinity_hse06_eV": 0.96, "gap_at_face_eV": 4.36, "tensile_surface_stress_averaged_over_directions_N_per_m": 0.5, "outer_atoms_move_out_from_slab_middle_A": {"O": -0.25}}, "ground_state": {"method": "r²SCAN", "program": "dft", "energy_above_hull_meV_per_atom": 0, "magnetic_order": "none"}, "run_times": {"this_property": ["The learned potential PET-OMat, first guess at the structure, which DFT may not use (10 atoms): 12 s on 4 vCPUs (AMD EPYC).", "The learned potential PET-OMat, screening and relaxations of candidate slabs, 3 runs (at most 128 atoms): from 60 s (1 face) to 5.2 min (14 faces) on 16 vCPUs, summing to 7.7 min.", "r²SCAN relaxation in a fixed cell, 6 runs (cell with vacuum): from 12 s (20 atoms, 12 k-points, 5 steps) to 23 s (50 atoms, 9 k-points, 5 steps) on 16 vCPUs (AMD EPYC), summing to 1.8 min.", "r²SCAN single point, 8 runs: from 9 s (10 atoms, 72 k-points) to 43 s (30 atoms, 12 k-points, cell with vacuum) on 4 vCPUs (AMD EPYC), summing to 2.5 min.", "r²SCAN single point, 4 runs (cell with vacuum): from 9 s (30 atoms, 9 k-points) to 18 s (50 atoms, 9 k-points) on 16 vCPUs (AMD EPYC), summing to 53 s.", "r²SCAN single point with band energies, 3 runs (cell with vacuum): from 29 s (30 atoms, 20 k-points, bands at 28 k-points) to 66 s (50 atoms, 9 k-points, bands at 20 k-points) on 16 vCPUs, summing to 2.4 min.", "r²SCAN single point with band energies, 2 runs (10 atoms, bands at 1 k-point): 6 s (40 k-points) and 7 s (30 k-points) on 4 vCPUs (AMD EPYC).", "HSE06 single point with band energies (10 atoms, 30 k-points, bands at 1 k-point): 12 s on 16 vCPUs (AMD EPYC).", "HSE06 single point, 3 runs (cell with vacuum): from 1.8 min (20 atoms, 9 k-points) to 6.3 min (30 atoms, 4 k-points) on 16 vCPUs (AMD EPYC), summing to 13 min.", "Together these used 7.1 vCPU-hours.", "These runs were for 3 cuts of its faces together."]}}